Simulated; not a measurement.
{"formula": "SnSe2", "space_group": "R-3m", "property": "phonon spectrum", "method": {"name": "harmonic phonons by finite displacements in r²SCAN+rVV10", "program": "The DFT code for the forces and phonopy 4.13 for the interpolation, with our own scripts for the force constants and sums", "known_error": "In our tests of r²SCAN on insulators without moments, the highest optical frequency at Γ, without any longitudinal shift, was typically 1.3% from the measured one (91 crystals) and the entropy at 298 K 1.2% (62), with nine in ten within about 6 and 4%, but one soft polar mode was 30% too low."}, "notes": ["The force constants are from frozen waves at 8 distinct wavevectors, on a superlattice that is at least 15 Å across.", "The LO–TO splitting is from Born charges and ε∞ found by perturbation theory with r²SCAN.", "The optical frequencies at Γ are without the shift of the longitudinal modes.", "The sums over the modes are given whether or not the crystal survives to each temperature, and leave out anharmonicity and thermal expansion.", "An instability between the calculated wavevectors could be missed, as could a weak one to a uniform strain.", "The Debye temperature is that of a Debye spectrum with the same mean frequency, and can lie far from the usual one, which rests on the sound waves.", "Wavevectors q are in the reciprocal axes of the conventional cell.", "The values leave out spin–orbit coupling."], "caution": "Some of these results are doubtful; see the notes after them.", "values": {"has_imaginary_modes": false, "highest_frequency_cm-1": 261, "optical_frequencies_at_gamma_cm-1": [110, 110, 148, 148, 191, 252], "highest_longitudinal_frequency_at_gamma_cm-1": 260, "frequencies_at_zone_boundary_cm-1": {"q = (0, 0, 3/2)": [18, 18, 37, 112, 112, 149, 149, 187, 261], "q = (0, 1/2, 1)": [59, 76, 102, 132, 146, 159, 179, 181, 226], "q = (1/2, 0, 1/2)": [65, 74, 111, 129, 153, 157, 178, 180, 224]}, "dispersion_cm-1": {"(ζ, 0, 0)": {"ζ = 0": [0, 0, 0, 110, 110, 148, 191, 214, 252], "ζ = 3/8*": [57, 70, 110, 126, 156, 158, 174, 181, 226], "ζ = 3/4": [38, 58, 94, 110, 153, 157, 174, 197, 218], "ζ = 9/8*": [29, 33, 55, 113, 129, 148, 178, 191, 243], "ζ = 3/2": [59, 76, 102, 132, 146, 159, 179, 181, 226]}, "(ζ, ζ, 0)": {"ζ = 0": [0, 0, 0, 110, 110, 148, 191, 214, 252], "ζ = 1/6*": [39, 75, 104, 130, 134, 165, 175, 201, 213], "ζ = 1/4": [59, 102, 119, 129, 148, 168, 169, 191, 205], "ζ = 1/3*": [66, 114, 114, 146, 153, 157, 165, 196, 196], "ζ = 1/2": [59, 76, 102, 132, 146, 159, 179, 181, 226]}, "(0, 0, ζ)": {"ζ = 0": [0, 0, 0, 110, 110, 148, 148, 191, 260], "ζ = 3/8*": [7, 7, 14, 111, 111, 148, 148, 190, 260], "ζ = 3/4*": [13, 13, 26, 111, 111, 148, 148, 189, 260], "ζ = 9/8*": [17, 17, 34, 112, 112, 149, 149, 188, 261], "ζ = 3/2": [18, 18, 37, 112, 112, 149, 149, 187, 261]}}, "density_of_states": {"bin_width_cm-1": 20, "percent_of_modes": [1, 4, 7, 7, 5, 13, 9, 13, 18, 10, 7, 4, 1, 0]}, "mean_frequency_cm-1": 137, "mean_frequency_by_element_cm-1": {"Sn": 130, "Se": 141}, "debye_temperature_of_the_mean_frequency_K": 264, "widest_gap_cm-1": 0, "zero_point_energy_meV_per_atom": 25.6, "vibrational_free_energy_meV_per_atom": {"50 K": 25, "100 K": 19, "200 K": -4, "298 K": -39, "600 K": -189, "1000 K": -447}, "vibrational_entropy_J_per_K_mol_atoms": {"50 K": 5.3, "100 K": 14.8, "200 K": 29.1, "298 K": 38.5, "600 K": 55.5, "1000 K": 68.2}, "isochoric_heat_capacity_J_per_K_mol_atoms": {"50 K": 9.1, "100 K": 17.9, "200 K": 22.8, "298 K": 23.9, "600 K": 24.7, "1000 K": 24.8}, "isochoric_specific_heat_at_298_K_J_per_g_K": 0.259, "mean_on_site_force_constant_N_per_m": {"Sn": 147, "Se": 104}, "rms_displacement_along_one_axis_at_298_K_Å": null, "rms_displacement_along_one_axis_at_0_K_Å": null, "rms_displacement_by_axis_at_298_K_Å": null}, "measured": ["Measured on SnSe2 (1T, CdI2-type, P-3m1): Debye temperature 180 K (powder, calorimetric, low-temperature heat capacity).", "Measured on SnSe2 (P-3m1): heat capacity 25.567 J/(K·mol of atoms) (298.15 K).", "Measured on SnSe2 (P-3m1): heat capacity 76.7 J/(mol K) (298.15 K).", "Measured on SnSe2 (P-3m1): standard entropy 118 J/(mol K), or 39.33 J/(K·mol of atoms) (298 K).", "Measured on SnSe2 (P-3m1): standard entropy 118 J/(mol K) (298 K)."], "structure": {"cell": {"a": 3.824, "c": 19.029}, "sites": [["Sn", "3a", 0, 0, 0], ["Se", "6c", 0, 0, 0.2506]], "relaxed_in": "r²SCAN+rVV10", "starting_structure": "a calculated one from the Alexandria database"}, "ground_state": {"method": "r²SCAN+rVV10", "program": "dft", "energy_above_hull_meV_per_atom": 6, "magnetic_order": "none"}, "notes_on_the_results": {"notes": ["No mode is imaginary at the wavevectors that were calculated. Between them the interpolation dips to 5i cm⁻¹ in a few modes, which is probably its own error.", "The zone's boundary is listed only where a wave doubles the cell. The softest mode there has 56% of its kinetic energy on Se and 44% on Sn, and moves the atoms mostly perpendicular to c.", "The spectrum has no gap wider than 6 cm⁻¹.", "The displacements are unsettled and may be far off, and the sums at 50 to 200 K are less sure than the rest, since they rest on the longest waves, which the interpolation makes too soft.", "The dispersion's lines are in the reciprocal axes of the conventional cell, and run from Γ up to the wave that doubles the primitive cell. A point with * is interpolated, which is least sure for the lowest branches, and can make a real mode imaginary. At ζ = 0 the longitudinal modes have their shift for that direction. Here the interpolation may well make the lowest modes too soft.", "The remaining notes are on the crystal's structure and ground state.", "The crystal's relaxation began in space group C2/m with 3 atoms in the primitive cell, and ended within 0.03 Å of the higher symmetry of space group R-3m.", "The crystal lies 6 meV per atom above another structure of this formula, a measured one (COD 1548807) in space group P-3m1.", "At its size, the gap in r²SCAN+rVV10 is typically 20 to 40% too narrow, by our tests, and can be under half the real one."]}, "run_times": {"this_property": ["r²SCAN+rVV10 single point, 5 runs (3 atoms, 864 k-points): 10 to 29 s each on 4 vCPUs (AMD EPYC), summing to 2.0 min.", "r²SCAN+rVV10 single point, 22 runs: from 10 s (6 atoms, 432 k-points) to 41 s (12 atoms, 216 k-points) on 16 vCPUs (AMD EPYC), summing to 9.3 min.", "r²SCAN DFPT permittivity and Born charges with their ground state (3 atoms, 500 k-points, further k-points of its own for the field's response): 38 s on 4 vCPUs (AMD EPYC).", "phonopy, phonon spectrum and thermal properties from given force constants (3 atoms): 1 s on 4 vCPUs (Intel Xeon).", "phonopy, phonon density of states from given force constants (3 atoms): 1 s on 4 vCPUs (Intel Xeon).", "phonopy, phonon dispersion from given force constants (3 atoms): 2 s on 4 vCPUs (Intel Xeon).", "Together these used 2.7 vCPU-hours."]}}